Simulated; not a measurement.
{"formula": "RbBeScSe3", "space_group": "P2_1/m", "property": "effective masses", "method": {"name": "r²SCAN+rVV10 without spin–orbit coupling or phonons, as the bare bands' conductivity masses, averaged over each edge's carriers at 300 K", "program": "The DFT code and BoltzTraP2 26.3.1", "known_error": "In our tests against HSE06 with spin–orbit coupling, r²SCAN's mean masses were 8% off for the electrons of 12 semiconductors and 13% off for the holes of nine, which were mostly too light."}, "notes": ["A carrier's mass is the harmonic mean over directions.", "The distance to the next band is the least at one k-point, among the states within 0.1 eV of the edge.", "The remaining notes are on the crystal's structure and ground state.", "The gap in r²SCAN+rVV10 is typically 20 to 30% too narrow, by our tests."], "caution": "The crystal's structure or ground state is in some doubt; see the notes after the results.", "structure": {"cell": {"a": 9.208, "b": 3.847, "c": 9.401, "beta": 112.03}, "sites": [["Rb", "2e", 0.2131, 0.25, 0.2422], ["Be", "2e", 0.0795, 0.25, 0.606], ["Sc", "2e", 0.6679, 0.25, 0.138], ["Se", "2e", 0.1224, 0.25, 0.8523], ["Se", "2e", 0.5237, 0.25, 0.8351], ["Se", "2e", 0.8186, 0.25, 0.4611]], "relaxed_in": "r²SCAN+rVV10", "starting_structure": "a calculated one from the Alexandria database"}, "values": {"electron_mass_mₑ": 0.81, "electron_masses_by_direction_mₑ": {"along b": 0.35, "along a": 1.6, "normal to the ab plane": 5.7}, "electron_density_of_states_mass_mₑ": 1.2, "effective_density_of_conduction_states_at_300_K_per_cm3": 3.4e+19, "conduction_bottom_at": "Γ", "distance_to_the_next_conduction_band_eV": 0.33, "hole_mass_mₑ": 0.69, "hole_masses_by_direction_mₑ": {"along b": 0.25, "at 7° from a": 3.9, "at 7° from the normal to the ab plane": 19}, "hole_density_of_states_mass_mₑ": 1.9, "effective_density_of_valence_states_at_300_K_per_cm3": 6.8e+19, "valence_top_at": "Γ", "distance_to_the_next_valence_band_eV": 0.04}, "ground_state": {"method": "r²SCAN+rVV10", "program": "dft", "energy_above_hull_meV_per_atom": 22, "magnetic_order": "none"}, "notes_on_the_results": {"notes": ["The remaining notes are on the crystal's structure and ground state.", "The crystal lies 22 meV per atom above another structure of this formula, one from OQMD in space group Cmcm."]}, "run_times": {"this_property": ["r²SCAN+rVV10 single point with band energies, 6 runs (12 atoms, 36 k-points): from 9 s (bands at 52 k-points) to 22 s (bands at 320 k-points) on 16 vCPUs, summing to 93 s.", "BoltzTraP2, band interpolation and Boltzmann transport (12 atoms, 5 bands, 814 irreducible k-points): 34 s on 4 vCPUs (AMD EPYC).", "Together these used 27 vCPU-minutes."]}}